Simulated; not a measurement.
{"formula": "Ag5Bi2O6", "space_group": "P-31m", "property": "band gap", "method": {"name": "HSE06, without phonons or spin–orbit coupling", "program": "dft", "known_error": "In our tests HSE06 and r²SCAN disagreed on which magnets are half-metals, as on Co₂MnSi and Co₂FeSi, and we have no test of one spin's gap against measurement."}, "notes": ["HSE06 exaggerates a metal's splitting of the spins, and can make a half-metal of one that really has no such gap, or no moments.", "The calculation keeps the crystal's symmetry, so it could miss a gap that needs orbitals or charges to order, or atoms to pair.", "The remaining notes are on the crystal's structure and ground state.", "Without a U, r²SCAN can turn an insulating oxide or halide with moments into a metal.", "r²SCAN can give a metal moments that are too large, or that the real one lacks, and can choose the wrong order."], "caution": "Some of these results are doubtful; see the notes after them.", "values": {"band_gap_eV": 0.0, "gap_of_one_spin_eV": 1.59, "sizes_of_the_largest_moments_within_atomic_spheres_μB": {"O": 0.14}}, "structure": {"cell": {"a": 6.085, "c": 6.436}, "sites": [["Ag", "2e", 0, 0, 0.2338], ["Ag", "3f", 0.5, 0, 0], ["Bi", "2d", "1/3", "2/3", 0.5], ["O", "6k", 0.3738, 0, 0.302]], "relaxed_in": "r²SCAN", "starting_structure": "a calculated one, made by putting other elements into a structure from the Materials Project or the Crystallography Open Database and relaxing it with the learned potential PET-OMat"}, "ground_state": {"method": "r²SCAN", "program": "dft", "energy_above_hull_meV_per_atom": 19, "band_gap_eV": 0.0, "band_gap_with_spin_orbit_eV": 0.0, "magnetic_order": "ferromagnetic", "kind_of_order_is_decided_in_this_method": false}, "notes_on_the_results": {"notes": ["It is a half-metal in HSE06: the majority spin has a gap of 1.59 eV, with the Fermi level about 0.1 eV above the gap's lower edge.", "In r²SCAN it isn't a half-metal.", "HSE06's run for the gap ends with other moments than the ground state's: the net moment per formula unit goes from 0.45 to 1.00 μB.", "The remaining notes are on the crystal's structure and ground state.", "The magnetic order is undecided, since the lowest states are too close to rank with confidence."]}, "run_times": {"this_property": ["HSE06 single point with band energies (13 atoms, 81 k-points, bands at 8 k-points, spin-polarised): 1.7 min on 16 vCPUs (AMD EPYC).", "PBEsol+U single point (13 atoms, 3×3×3 k-mesh, spin-polarised): 10 s on 4 vCPUs (AMD EPYC).", "HSE06 single point (13 atoms, 81 k-points, spin-polarised): 55 s on 16 vCPUs (AMD EPYC).", "Together these used 42 vCPU-minutes."]}}